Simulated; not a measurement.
{"formula": "VFe2Co", "space_group": "F-43m", "property": "Bader charges", "method": {"name": "r²SCAN, with Bader's analysis of the density", "program": "our DFT code", "known_error": "In our tests on over 100 crystals, our DFT code's and VASP's mean charges of an element differed by 0.01 e in the median, and by about 0.3 e at most, in perchlorates, where our DFT code's match a calculation with all the electrons."}, "notes": ["Sites are numbered by element in the order of the structure's list, and are given only where an element's atoms differ by 0.05 e or more.", "A Bader charge is not an oxidation state: in a salt it's usually smaller, and in an alloy it also counts how the atoms share the space.", "Our own script averages the atoms' charges, and gives any maximum of the density on a bond between two like atoms of a non-metal or metalloid to those atoms.", "Electrons between the atoms, as in an electride, count as an atom's unless the density has a maximum there.", "The remaining notes are on the crystal's structure and ground state.", "r²SCAN puts the magnetic metals Cr, Fe and Co too low in energy beside many of their compounds, so one that has been made can seem unstable, most of all where that element is among its competing phases.", "r²SCAN can give a metal moments that are too large, or that the real one lacks, and can choose the wrong order."], "values": {"mean_charges_e": {"V": 0.98, "Fe": -0.2, "Co": -0.58}, "charges_of_unlike_sites_e": {"Fe1": 0.02, "Fe2": -0.42}, "mean_basin_volumes_Å3": {"V": 9.8, "Fe": 12.2, "Co": 12.9}}, "structure": {"cell": {"a": 5.733}, "sites": [["V", "4a", 0, 0, 0], ["Fe", "4b", 0.5, 0.5, 0.5], ["Fe", "4c", 0.25, 0.25, 0.25], ["Co", "4d", 0.75, 0.75, 0.75]], "relaxed_in": "r²SCAN", "starting_structure": "a calculated one from the Open Quantum Materials Database"}, "ground_state": {"method": "r²SCAN", "program": "our DFT code", "energy_above_hull_meV_per_atom": 70, "magnetic_order": "ferrimagnetic"}, "run_times": {"this_property": ["Our DFT code, r²SCAN single point with Bader charges (4 atoms, 16×16×16 k-mesh, spin-polarised): 40 s on 4 vCPUs (AMD EPYC)."]}}